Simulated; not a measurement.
{"defect": "O in place of N", "place": "4.3 Å inside the electrode from interface 1", "stack": "monoclinic ZrO₂(010) between TiN(001) electrodes with 5.5 more O per nm²", "series": ["O in place of N, in a stack of monoclinic ZrO₂(010) between TiN(001) electrodes with 5.5 more O per nm², by its depth"], "model": "The clean cell has 300 atoms and an area of 108 Å², with sides of 10.7 and 10.8 Å. It repeats the electrode and the oxide with no vacuum, so it's a shorted capacitor with two interfaces, whose outer planes of metal are 22.0 Å apart. The electrode is 5 atomic planes of rock-salt TiN(001). It's strained by +3.3% and −2.3% in the plane, to fit the oxide, which has r²SCAN's lattice. The oxide has 6 O atoms beyond its formula for each interface. From interface 1 to 2, its planes of 8 cations have 14, 16, 16, 16, 16, 16, 16 and 14 O atoms before, between and after them. The learned potential PET-MAD annealed its faces from 2200 K, with springs that kept the electrode whole and the layers from mixing. r²SCAN took the lowest of 3 such stacks, tried 14 local disturbances on it (none of the last round lowered it by over 0.06 eV), and relaxed its atoms and period. It is one model, and a real interface has many structures.", "method": "Plane-wave PAW DFT, with waves that fade out about a cutoff of 510 eV and end at 561, a shifted 2×2×1 k-mesh and 0.2 eV of Gaussian smearing, extrapolated to none. The meta-GGA r²SCAN relaxed all the atoms. The screened hybrid HSE06, the meta-GGA LAK and the GGA PBEsol are single points on its structures. Each functional's last run had a search for lower electronic states, and a free spin unless a note says otherwise. A hybrid gives the oxide the widest gap of these, and is the least suited to the metal. The learned potential PET-MAD relaxed 11 starts at this site. r²SCAN relaxed 1 of the resulting forms. Before r²SCAN's lowest form was chosen, another learned potential relaxed 64 distortions of the best so far, which gave no new form to try. The lattice is the clean stack's. Every formation energy includes r²SCAN's step to a 4×4×1 mesh, which is +0.16 eV. The oxide's band edges are its bulk's in the same functional, lined up by the potential at its inner atoms. The cell is neutral, so any charge on the defect comes from the electrodes, whose Fermi level sets it. Every value is for this cell's 9.2 × 10¹³ defects per cm², with no correction to a lone defect. Inside the oxide that density favours smaller charges, lowers a positive defect's levels and raises a negative one's. No value has vibrations or temperature.", "known_errors": "Against 10 measured barriers for electrons, in stacks with stoichiometric interfaces, HSE06 was 1.34 eV off on average (42% of their size), mostly too low. That failed our check, as it did no better between like cases than predicting no change. Against 8 measured barriers for electrons, in stacks with oxidised interfaces, HSE06 was 0.80 eV off on average (25% of their size), mostly too low. That failed our check, as it did no better between like cases than predicting no change. A defect's shift of the barrier had the measured sign in 9 of 9 cases in HSE06, as a median over sites, though 7 of those medians were under 0.1 eV. No formation energy or size of a shift was checked. Where this model's barriers differ from a real gate's, a defect inside the oxide can take another charge there, and its energy differs by about its charge times that. In r²SCAN, doubling the cell's area (at one k-point) lowered the formation energies of charged defects inside the oxide by 0.07 to 0.21 eV in HfO₂ (four cases, averaging 3.5% of their mean size) and by 0.4 to 0.5 eV in SiO₂ (three, 23%). It moved two in amorphous Al₂O₃ by −0.1 and +0.7 eV, the second of which had rebuilt the small cell's glass, and two at an interface by up to 0.06 eV. A harder search, from other random starts, agreed within 0.02 eV in 22 of 23 sampled cases, and lowered one O vacancy in a glass by 1.4 eV (23%). Both used only PET-MAD. Further starts from another learned potential lowered 5 of 50 cases by over 0.1 eV, by a median of 0.4 eV (19%) and up to 4.8, and the method says whether this case had those. No search annealed, so a lower form can still be missed, above all in a glass.", "conventions": "A formation energy exchanges atoms with O₂ molecules and N₂ molecules. Edges and peaks count from the Fermi level, and the near atoms' places from the defect, with z rising through the oxide from interface 1 to 2. The barrier runs from the Fermi level to the oxide's conduction edge. The bands' shift fades towards a far electrode because the two are shorted. The barrier's shift follows that of the bands back to the nearer interface, and a positive one raises the electrode's effective work function.", "the_site_in_the_clean_stack_in_r²SCAN": [{"atom": "N53", "bonds_angstrom": ["Ti 2.08", "Ti 2.09", "Ti 2.11", "Ti 2.12", "Ti 2.16", "Ti 2.16"], "bader_charge": -1.85}], "formation_energy_eV": {"HSE06": -1.49, "LAK": -1.67, "r²SCAN": -1.65, "PBEsol": -1.54}, "electron_barrier_of_the_clean_interface_eV": {"HSE06": 1.68, "LAK": 1.42, "r²SCAN": 1.39, "PBEsol": 1.18}, "shift_of_that_barrier_eV": {"HSE06": -0.02, "LAK": -0.02, "r²SCAN": -0.02, "PBEsol": -0.02}, "agreement_of_the_functionals": {"formation_energy": "the same sign in all, with a spread of 0.18 eV, or 11% of its mean size", "shift_of_the_barrier": "within 0.02 eV of zero in all, with a spread of 0.00 eV"}, "relaxed_structure": {"r²SCAN": {"bonds_angstrom": {"O301": {"Ti38": 2.16, "Ti86": 2.18, "Ti57": 2.2, "Ti64": 2.22, "Ti65": 2.27, "Ti56": 2.27}}, "largest_move_of_a_host_atom_angstrom": {"within 5 Å": 0.12, "beyond": 0.03}, "near_atoms_angstrom": {"O301": [0.0, 0.0, 0.0], "Ti38": [-0.03, -0.01, -2.16], "Ti86": [-0.02, 0.03, 2.18], "Ti57": [-2.16, 0.46, -0.03], "Ti64": [2.17, -0.49, 0.01], "Ti65": [-0.32, -2.24, -0.01], "Ti56": [0.31, 2.25, -0.01], "N52": [2.37, 1.67, 0.02], "N54": [-2.37, -1.69, -0.01], "N32": [2.05, -0.44, -2.1], "N80": [2.07, -0.43, 2.12], "N75": [-2.06, 0.42, 2.14], "N81": [-0.3, -2.12, 2.11], "N27": [-2.06, 0.43, -2.15], "N74": [0.31, 2.12, 2.14], "N26": [0.32, 2.12, -2.13], "N33": [-0.32, -2.11, -2.16]}}}, "electrons": {"HSE06": {"oxide_edges_nearest_the_defect_in_the_clean_stack_eV": {"valence": -3.53, "conduction": 1.68}, "bader_charges": {"O301": -1.49, "Ti38": 1.99, "Ti86": 2.01, "Ti57": 1.83, "Ti64": 1.86, "Ti65": 1.84, "Ti56": 1.83}, "their_changes_from_the_clean_stack": {"Ti38": 0.05, "Ti86": 0.04, "Ti57": 0.0, "Ti64": -0.01, "Ti65": -0.01, "Ti56": -0.01}, "spin_on_the_near_atoms_muB": 0.0, "shift_of_the_oxide's_bands_eV_by_distance_from_that_interface": {"4 Å": -0.02, "8 Å": -0.02, "11 Å": -0.02, "14 Å": -0.02, "18 Å": -0.02}}, "LAK": {"oxide_edges_nearest_the_defect_in_the_clean_stack_eV": {"valence": -2.86, "conduction": 1.42}, "bader_charges": {"O301": -1.48, "Ti38": 2.0, "Ti86": 2.02, "Ti57": 1.86, "Ti64": 1.88, "Ti65": 1.86, "Ti56": 1.86}, "their_changes_from_the_clean_stack": {"Ti38": 0.04, "Ti86": 0.03, "Ti57": -0.01, "Ti64": -0.01, "Ti65": -0.01, "Ti56": -0.01}, "spin_on_the_near_atoms_muB": 0.0, "shift_of_the_oxide's_bands_eV_by_distance_from_that_interface": {"4 Å": -0.02, "8 Å": -0.02, "11 Å": -0.02, "14 Å": -0.02, "18 Å": -0.02}}, "r²SCAN": {"oxide_edges_nearest_the_defect_in_the_clean_stack_eV": {"valence": -2.76, "conduction": 1.39}, "bader_charges": {"O301": -1.46, "Ti38": 1.93, "Ti86": 1.95, "Ti57": 1.8, "Ti64": 1.82, "Ti65": 1.8, "Ti56": 1.8}, "their_changes_from_the_clean_stack": {"Ti38": 0.04, "Ti86": 0.04, "Ti57": 0.0, "Ti64": 0.0, "Ti65": -0.01, "Ti56": -0.01}, "spin_on_the_near_atoms_muB": 0.0, "shift_of_the_oxide's_bands_eV_by_distance_from_that_interface": {"4 Å": -0.02, "8 Å": -0.02, "11 Å": -0.02, "14 Å": -0.02, "18 Å": -0.02}}, "PBEsol": {"oxide_edges_nearest_the_defect_in_the_clean_stack_eV": {"valence": -2.41, "conduction": 1.18}, "bader_charges": {"O301": -1.4, "Ti38": 1.83, "Ti86": 1.85, "Ti57": 1.7, "Ti64": 1.72, "Ti65": 1.71, "Ti56": 1.7}, "their_changes_from_the_clean_stack": {"Ti38": 0.04, "Ti86": 0.04, "Ti57": 0.0, "Ti64": 0.0, "Ti65": 0.0, "Ti56": -0.01}, "spin_on_the_near_atoms_muB": 0.0, "shift_of_the_oxide's_bands_eV_by_distance_from_that_interface": {"4 Å": -0.02, "8 Å": -0.02, "11 Å": -0.02, "14 Å": -0.02, "18 Å": -0.02}}}, "run_times": ["search of the defect's forms with the learned potential PET-MAD (300 atoms): 90 s on 16 vCPUs (Intel Xeon).", "relaxation with r²SCAN, 2 runs (300 atoms): 106 to 381 s each on 16 vCPUs (AMD EPYC).", "single point with r²SCAN, 4 runs (300 atoms): 220 to 980 s each on 32 vCPUs (AMD EPYC).", "relaxations with a learned potential, and not DFT (300 atoms): 12 s on one shared H100.", "single point with HSE06, 2 runs (300 atoms): 319 to 459 s each on one H200.", "single point with LAK, 2 runs (300 atoms): 577 to 1,035 s each on 32 vCPUs (AMD EPYC).", "single point with PBEsol, 2 runs (300 atoms): 418 to 736 s each on 32 vCPUs (AMD EPYC)."]}